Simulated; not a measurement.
{"formula": "Pd7Sn3", "space_group": "C2/m", "property": "optical response and colour of a metal", "method": {"name": "r²SCAN", "program": "dft", "known_error": "In our tests on 21 metals, its reflectance near 633 nm missed the measured one by 4 percentage points in the median, but by 19 to 28 in copper, TiN and AuAl₂, and in an earlier test by 38 in VN."}, "notes": ["The spectrum is that of independent particles, without local fields or spin–orbit coupling. The free electrons' damping isn't calculated, but taken as 0.1 eV. The transitions between bands are smeared by 0.1 eV, and their lifetimes, which would smooth peaks and dips, are left out.", "A reflectance is a flat surface's at normal incidence, and the colour is that of its mirror reflection in daylight. They and ε are means over polarisations. The film is free-standing and has that mean ε, and the sunlight is AM1.5G. The sphere is far smaller than the wavelength, and a value for a range is a mean over photon energy.", "The lowest plasmon is taken as the first energy at which ε₁ rises through zero with an ε₂ under 2, or under 5 if that zero is sharp."], "values": {"unscreened_plasma_energy_of_free_electrons_eV": 4.86, "least_unscreened_plasma_energy_over_polarisations_eV": 4.12, "polarisation_of_plasmon_and_onset": "in the direction in which the crystal conducts best", "lowest_plasmon_eV": null, "interband_onset_eV": null, "reflectance_percent": {"450 nm": 51, "550 nm": 58, "633 nm": 61, "650 nm": 62}, "permittivity_at_633_nm": {"ε1": -7.1, "ε2": 19}, "interband_ε2": {"0.5 eV": 50, "0.75 eV": 38, "1 eV": 32, "1.25 eV": 28, "1.5 eV": 25, "2 eV": 18, "3 eV": 9.7, "5 eV": 7.0}, "plasmonic_quality_−ε1/ε2_at_633_nm": 0.37, "colour_CIELAB": {"L*": 81, "a*": 1, "b*": 6, "C*": 6}, "sunlight_absorbed_by_an_opaque_piece_percent": 38, "daylight_through_a_10_nm_film_percent": 27, "width_of_hyperbolic_range_eV": 0.0, "absorption_of_a_small_sphere_in_water_um2_per_um3": {"400 to 700 nm": 20, "700 to 1350 nm": 5.1}, "mean_interband_ε2_from_800_to_2500_nm": 33}, "structure": {"cell": {"a": 14.358, "b": 4.17, "c": 5.686, "beta": 103.99}, "sites": [["Pd", "2a", 0, 0, 0], ["Pd", "4i", 0.2026, 0, 0.6326], ["Pd", "4i", 0.3831, 0, 0.1445], ["Pd", "4i", 0.4124, 0, 0.6631], ["Sn", "2c", 0, 0, 0.5], ["Sn", "4i", 0.1914, 0, 0.1534]], "relaxed_in": "r²SCAN", "starting_structure": "a calculated one from the Alexandria database"}, "ground_state": {"method": "r²SCAN", "program": "dft", "energy_above_hull_meV_per_atom": 33, "magnetic_order": "none"}, "notes_on_the_results": {"notes": ["The free electrons' plasma energy is 4.86 eV (5.6 perpendicular to the bc plane, 4.7 along b and 4.1 along c). The plasmon is given for light polarised in the direction in which the crystal conducts best. That polarisation's ε₁ first rises through zero at 3.82 eV, but with an ε₂ of 7.4 that is too damped to count as a plasmon. That polarisation has no plasmon up to 24 eV.", "For light polarised in the direction in which the crystal conducts best, the ε₂ of the transitions between bands is already over 1 at 0.3 eV, the lowest energy that is looked at, so no onset is given.", "At 633 nm, depending on the polarisation, the reflectance runs from 58 to 65%, a contrast of 7 points.", "The absorption of a small sphere of it in water has no strong, clear peak between 0.5 and 5 eV, but rises to 58 μm² per μm³ by 5 eV. The sphere's plasmon needs ε₁ near −3.5 and a small ε₂.", "From 4.80 eV to 5.74 eV, ε₁ is negative for one polarisation and positive for another, and that is the widest of several such stretches. But to count as hyperbolic it has to be larger in size than ε₂ in both, and no such range is 0.05 eV wide. Within that stretch it comes nearest at 5.59 eV, where ε is −0.17 + 6.5i at 30° from c and 0.21 + 7.5i at 16° from a."]}, "run_times": {"this_property": ["r²SCAN single point with independent-particle optics (10 atoms, 405 k-points, 171 bands, k·p interpolation between the k-points): 66 s on 16 vCPUs (AMD EPYC)."]}}